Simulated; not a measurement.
{"formula": "Ti2GeSi3", "space_group": "C222_1", "property": "optical response and colour of a metal", "method": {"name": "r²SCAN", "program": "dft", "known_error": "In our tests on 21 metals, its reflectance near 633 nm missed the measured one by 4 percentage points in the median, but by 19 to 28 in copper, TiN and AuAl₂, and in an earlier test by 38 in VN."}, "notes": ["The spectrum is that of independent particles, without local fields or spin–orbit coupling. The free electrons' damping isn't calculated, but taken as 0.1 eV. The transitions between bands are smeared by 0.1 eV, and their lifetimes, which would smooth peaks and dips, are left out.", "A reflectance is a flat surface's at normal incidence, and the colour is that of its mirror reflection in daylight. They and ε are means over polarisations. The film is free-standing and has that mean ε, and the sunlight is AM1.5G. The sphere is far smaller than the wavelength, and a value for a range is a mean over photon energy.", "The lowest plasmon is taken as the first energy at which ε₁ rises through zero with an ε₂ under 2, or under 5 if that zero is sharp. The strongest peak of energy loss can lie far higher. Over 8 eV ε₁ often grazes zero, so the plasmon can be many eV wide, and another zero could have counted. Its energy hasn't been tested against measurement."], "structure": {"cell": {"a": 4.843, "b": 8.335, "c": 8.581}, "sites": [["Ti", "4a", 0.2472, 0, 0], ["Ti", "4b", 0, 0.751, 0.25], ["Ge", "4b", 0, 0.4146, 0.25], ["Si", "4b", 0, 0.0873, 0.25], ["Si", "8c", 0.244, 0.1638, 0.4968]], "relaxed_in": "r²SCAN", "starting_structure": "an ordered model of a disordered alloy, made by putting other elements into a structure from the Materials Project or the Crystallography Open Database and relaxing it with the learned potential PET-OMat"}, "values": {"unscreened_plasma_energy_of_free_electrons_eV": 5.15, "least_unscreened_plasma_energy_over_polarisations_eV": 4.93, "polarisation_of_plasmon_and_onset": "none, as they are those of the mean ε", "lowest_plasmon_eV": 19.29, "interband_onset_eV": null, "reflectance_percent": {"450 nm": 47, "550 nm": 50, "633 nm": 50, "650 nm": 50}, "permittivity_at_633_nm": {"ε1": 7.1, "ε2": 21}, "interband_ε2": {"0.5 eV": 22, "0.75 eV": 25, "1 eV": 25, "1.25 eV": 25, "1.5 eV": 23, "2 eV": 20, "3 eV": 19, "5 eV": 20}, "colour_CIELAB": {"L*": 76, "a*": 0, "b*": 2, "C*": 2}, "sunlight_absorbed_by_an_opaque_piece_percent": 45, "daylight_through_a_10_nm_film_percent": 23, "width_of_hyperbolic_range_eV": 0.0, "absorption_of_a_small_sphere_in_water_um2_per_um3": {"400 to 700 nm": 11, "700 to 1350 nm": 5.5}, "mean_interband_ε2_from_800_to_2500_nm": 24}, "ground_state": {"method": "r²SCAN", "program": "dft", "energy_above_hull_meV_per_atom": 65, "magnetic_order": "none"}, "notes_on_the_results": {"notes": ["The free electrons' plasma energy is 5.15 eV (5.3 along a, 5.2 along b and 4.9 along c). The mean ε₁ first rises through zero at 1.10 eV, but with an ε₂ of 25 that is too damped to count as a plasmon. The lowest zero that is sharp, or has little loss, is the plasmon at 19.29 eV.", "Up to 8 eV, the mean ε₂ of the transitions between bands has local peaks of 27 at 0.9 eV and 20 at 5.0 eV. It is already over 1 at 0.3 eV, the lowest energy that is looked at, so no onset is given. A clear window, in which it stays under 1 just above the plasmon, is looked for only where the plasmon lies under 5 eV.", "At 633 nm, depending on the polarisation, it reflects 49% along a, 52% along b and 49% along c, a contrast of 4 points by the unrounded values.", "The absorption of a small sphere of it in water has no strong, clear peak between 0.5 and 5 eV, but rises to 26 μm² per μm³ by 5 eV. The sphere's plasmon needs ε₁ near −3.5 and a small ε₂.", "From 4.07 eV to 5.10 eV, ε₁ is negative for one polarisation and positive for another, and that is the widest of several such stretches. But to count as hyperbolic it has to be larger in size than ε₂ in both, and no such range is 0.05 eV wide. Within that stretch it comes nearest at 4.90 eV, where ε is 0.52 + 20i along a, 3.9 + 21i along b and −3.7 + 21i along c."]}, "run_times": {"this_property": ["r²SCAN single point with independent-particle optics (12 atoms, 405 k-points, 74 empty bands): 13 min on 4 vCPUs (AMD EPYC)."]}}